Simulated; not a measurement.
{"formula": "LuTaO4", "space_group": "P2/c", "property": "relaxed structure and formation energy", "method": {"name": "r²SCAN", "program": "dft", "known_error": "On oxides and halides in our tests, it missed measured formation enthalpies by 0.07 eV per atom and volumes by 1% on average. Its competing phases and elements may have used one too. Put on one zero, their energies agreed within 0.13 meV per atom in nine of ten, but about one magnetic run in fifty ended in another state."}, "notes": ["A learned potential took the relaxation's first steps, and DFT finished it. No distortion of lower symmetry was looked for, except any that an order of spins or orbitals brings, so the crystal may be unstable against one.", "The values with spin–orbit coupling rest on a further run, with no atom moved. All the others leave it out.", "The hull is built from a list of measured and predicted phases of these elements, in the same method. Most of those were relaxed by a learned potential and then loosely by DFT, which in a few left the potential's cell as it was.", "In our tests the cohesive energies of 22 transition metals missed by 0.4 eV per atom on average, and a compound carries its elements' errors in proportion.", "A label such as O1 counts that element's sites, in the structure's order.", "The formation energy is relative to hcp Lu (ferromagnetic in r²SCAN, unlike the real metal; the moments lower that metal by about 25 meV per Lu atom), bcc Ta and O₂ molecules.", "In a wide-gap oxide of Ti, V, Nb, Ta, Mo or W, the gap in r²SCAN is typically 0 to 15% below the measured edge of absorption, by our tests.", "With spin–orbit coupling a gap in r²SCAN is usually too narrow, so it needn't be nearer the real one than the gap without."], "structure": {"cell": {"a": 5.054, "b": 5.426, "c": 5.232, "beta": 96.04}, "sites": [["Lu", "2e", 0, 0.231, 0.25], ["Ta", "2f", 0.5, 0.6968, 0.25], ["O", "4g", 0.2476, 0.0832, 0.595], ["O", "4g", 0.2669, 0.4328, -0.001]], "relaxed_in": "r²SCAN", "before_relaxation": {"source": "a calculated one from the Materials Project", "space_group": "P2/c", "cell": {"a": 5.029, "b": 5.423, "c": 5.201, "beta": 95.64}, "sites": [["Lu", "2e", 0, 0.2281, 0.25], ["Ta", "2f", 0.5, 0.6973, 0.25], ["O", "4g", 0.2454, 0.0836, 0.5922], ["O", "4g", 0.2667, 0.4301, 0.0048]]}}, "values": {"formation_energy_eV_per_atom": -3.525, "energy_above_hull_meV_per_atom": 0, "cohesive_energy_eV_per_atom": 7.47, "band_gap_eV": 4.63, "gap_is_direct": false, "least_direct_gap_eV": 4.96, "density_g_per_cm3": 9.77, "volume_Å3_per_atom": 11.89, "magnetic_order": "none", "formation_energy_with_spin_orbit_eV_per_atom": -3.519, "band_gap_with_spin_orbit_eV": 4.53, "least_direct_gap_with_spin_orbit_eV": 4.84, "dimensions_of_bonding": 3, "is_polar": false, "nearest_neighbours_Å": {"Ta–O": 1.87, "Lu–O": 2.23}, "neighbours": {"Lu": "8 O at 2.23 to 2.54 Å", "Ta": "6 O (2 at 1.87, 2 at 1.98 and 2 at 2.20 Å)", "O1": "1 Ta at 1.87 Å and 2 Lu at 2.23 and 2.31 Å", "O2": "2 Ta at 1.98 and 2.20 Å and 2 Lu at 2.26 and 2.54 Å"}, "shortest_distances_of_other_pairs_Å": {"Ta–Ta": 3.38, "Lu–Ta": 3.46, "Lu–Lu": 3.62}, "lowest_mixture_of_other_formulas": [{"formula": "LuTa3O9", "space_group": "P2_1/m", "share_of_atoms": 0.542, "formation_energy_eV_per_atom": -3.286, "structure_is_from": "the Materials Project"}, {"formula": "Lu3TaO7", "space_group": "P-1", "share_of_atoms": 0.458, "formation_energy_eV_per_atom": -3.669, "structure_is_by_analogy": true}], "energy_above_that_mixture_meV_per_atom": -64}, "measured": ["Measured on LuTaO4 (phase not stated): density 9.75 g/cm³.", "Measured: volume 11.92 Å³/atom (diffraction)."], "notes_on_the_results": {"notes": ["Through its 8 O, Lu shares edges with 4 Lu and 4 Ta, and corners with 4 Ta. Through its 6 O, Ta shares edges with 4 Lu and 2 Ta, and corners with 4 Lu.", "Another structure of this formula, one from the Materials Project in space group C2/c, lies 3 meV per atom above the crystal, which counts as a tie, and has nearly the same volume.", "The relaxed crystal is itself among the listed phases, one from the Materials Project, and the Materials Project or the COD lists a sample in its space group.", "No moments survive from a start with parallel spins.", "The band gap is indirect, from Γ to a point near k = (0.32, 0.5, 0.35). The least direct gap lies at a point near k = (0.27, 0.3, 0.28). Here k is in the reciprocal axes of the conventional cell."]}, "run_times": {"relaxation_and_ground_state": ["r²SCAN single point, 3 runs (12 atoms): from 7 s (48 k-points) to 14 s (280 k-points) on 4 vCPUs (Intel Xeon), summing to 33 s.", "r²SCAN relaxation (12 atoms, 72 k-points, 7 steps): 12 s on 4 vCPUs (Intel Xeon 6975P-C).", "r²SCAN single point with band energies, 4 runs (12 atoms, 72 k-points): from 8 s (bands at 30 k-points) to 22 s (bands at 148 k-points) on 4 vCPUs, summing to 59 s.", "r²SCAN+SOC single point with band energies (12 atoms, 48 k-points, bands at 16 k-points): 20 s on 4 vCPUs (Intel Xeon 6975P-C).", "r²SCAN+SOC single point with band energies (12 atoms, 48 k-points, with a search for the band edges over many further k-points): 11 s on 16 vCPUs (Intel Xeon).", "Together these used 11 vCPU-minutes."]}}